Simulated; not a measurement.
{"formula": "Sc4Mg3Pd", "space_group": "P4/mmm", "property": "Bader charges", "method": {"name": "r²SCAN, with Bader's analysis of the density", "program": "our DFT code", "known_error": "In our tests on over 100 crystals, our DFT code's and VASP's mean charges of an element differed by 0.01 e in the median, and by about 0.3 e at most, in perchlorates, where our DFT code's match a calculation with all the electrons."}, "notes": ["Sites are numbered by element in the order of the structure's list, and are given only where an element's atoms differ by 0.05 e or more.", "A Bader charge is not an oxidation state: in a salt it's usually smaller, and in an alloy it also counts how the atoms share the space.", "Our own script averages the atoms' charges, and gives any maximum of the density on a bond between two like atoms of a non-metal or metalloid to those atoms.", "Electrons between the atoms, as in an electride, count as an atom's unless the density has a maximum there."], "caution": "The crystal's structure or ground state is in some doubt; see the notes after the results.", "values": {"mean_charges_e": {"Sc": 1.08, "Mg": -0.64, "Pd": -2.4}, "charges_of_unlike_sites_e": {"Sc1": 0.85, "Sc2": 1.32, "Mg1": -0.75, "Mg2": -0.59}, "mean_basin_volumes_Å3": {"Sc": 16.3, "Mg": 25.5, "Pd": 32.5}}, "structure": {"cell": {"a": 3.441, "c": 14.71}, "sites": [["Sc", "2g", 0, 0, 0.1326], ["Sc", "2g", 0, 0, 0.3956], ["Mg", "1c", 0.5, 0.5, 0], ["Mg", "2h", 0.5, 0.5, 0.2618], ["Pd", "1d", 0.5, 0.5, 0.5]], "relaxed_in": "r²SCAN", "starting_structure": "a calculated one from the Alexandria database"}, "ground_state": {"method": "r²SCAN", "program": "our DFT code", "energy_above_hull_meV_per_atom": 25, "magnetic_order": "antiferromagnetic", "kind_of_order_is_decided_in_this_method": false}, "notes_on_the_results": {"notes": ["The remaining notes are on the crystal's structure and ground state.", "The magnetic order is undecided, since the lowest states are too close to rank with confidence. DFT often gives a metal weak moments that the real one lacks, so this one's may not be real."]}, "run_times": {"this_property": ["Our DFT code, r²SCAN single point with Bader charges (8 atoms, 512 k-points, spin-polarised): 1.8 min on 4 vCPUs (AMD EPYC)."]}}